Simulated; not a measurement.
{"formula": "La3CoGa3Sn2", "space_group": "P-62m", "property": "relaxed structure and formation energy", "method": {"name": "r²SCAN", "program": "dft", "known_error": "On magnetic metals in our tests, it missed measured formation enthalpies by 0.08 eV per atom and volumes by 2% on average. Its competing phases and elements may have used any of our builds. Put on one zero, their energies agreed within 0.13 meV per atom in nine of ten, but about one magnetic run in fifty ended in another state."}, "notes": ["The values with spin–orbit coupling rest on a further run, with no atom moved and the spins started along c. All the others leave it out.", "The hull is built from a list of measured and predicted phases of these elements, in the same method. Most of those were relaxed by a learned potential and then loosely by DFT, which in a few left the potential's cell as it was.", "In our tests the cohesive energies of 22 transition metals missed by 0.4 eV per atom on average, and a compound carries its elements' errors in proportion.", "The states at the Fermi level are averaged over about 0.1 eV.", "Our list of phases has no other structure of this formula, so none was compared.", "r²SCAN puts the magnetic metals Cr, Fe and Co too low in energy beside many of their compounds, so one that has been made can seem unstable, most of all where that element is among its competing phases. In our tests, the formation energies of CoSb, Co₂P, Zr₂Co, HfCo₂, FeGe, FeSi and Cr₃Si lay about 0.1 to 0.2 eV per atom above measured ones, but those of Pt's alloys with Cr or Fe (CrPt₃, FePt, FePt₃ and Fe₃Pt) lay about as far below. r²SCAN puts grey tin, the reference for Sn, about 0.1 eV per atom too far below white tin, the metal (against the real difference in Mehl et al., arXiv:2010.07168). So a metal's formation energy can be about 0.1 eV too high for each Sn atom, as our fit to measured intermetallics also finds, with a wide scatter. That changes its energy above the hull only where elemental Sn is a competing phase.", "r²SCAN can give a metal moments that are too large, or that the real one lacks, and can choose the wrong order."], "structure": {"cell": {"a": 7.531, "c": 4.491}, "sites": [["La", "3f", 0.3742, 0, 0], ["Co", "1a", 0, 0, 0], ["Ga", "3g", 0.7893, 0, 0.5], ["Sn", "2d", "1/3", "2/3", 0.5]], "relaxed_in": "r²SCAN", "before_relaxation": {"source": "a guess, made by putting other elements into a known structure and scaling its cell", "space_group": "P-62m", "cell": {"a": 7.503, "c": 4.441}, "sites": [["La", "3f", 0.3993, 0, 0], ["Co", "1a", 0, 0, 0], ["Ga", "3g", 0.7654, 0, 0.5], ["Sn", "2d", "1/3", "2/3", 0.5]]}}, "values": {"formation_energy_eV_per_atom": -0.612, "energy_above_hull_meV_per_atom": 136, "cohesive_energy_eV_per_atom": 4.12, "band_gap_eV": 0.0, "states_at_fermi_level_per_eV_per_atom": 0.4, "unenhanced_sommerfeld_coefficient_mJ_per_K2_per_mol_of_atoms": 0.94, "density_g_per_cm3": 6.94, "volume_Å3_per_atom": 24.51, "magnetic_order": "ferromagnetic", "kind_of_order_is_decided_in_this_method": true, "net_moment_μB_per_formula_unit": 0.71, "formation_energy_with_spin_orbit_eV_per_atom": -0.615, "band_gap_with_spin_orbit_eV": 0.0, "states_at_fermi_level_with_spin_orbit_per_eV_per_atom": 0.41, "dimensions_of_bonding": 3, "is_polar": false, "nearest_neighbours_Å": {"Co–Ga": 2.75, "Ga–Ga": 2.75, "La–Co": 2.82, "Ga–Sn": 3.08}, "neighbours": {"La": "1 Co at 2.82 Å, 4 Sn at 3.27 Å and 4 Ga at 3.32 Å", "Co": "6 Ga at 2.75 Å and 3 La at 2.82 Å", "Ga": "2 Ga at 2.75 Å, 2 Co at 2.75 Å, 2 Sn at 3.08 Å and 4 La at 3.32 Å", "Sn": "3 Ga at 3.08 Å and 6 La at 3.27 Å"}, "lowest_mixture_of_other_formulas": [{"formula": "LaGa2", "space_group": "P6/mmm", "share_of_atoms": 0.333, "formation_energy_eV_per_atom": -0.819, "structure_is_from": "the Materials Project"}, {"formula": "LaGaSn", "space_group": "P3m1", "share_of_atoms": 0.333, "formation_energy_eV_per_atom": -0.811, "structure_is_from": "Alexandria"}, {"formula": "LaSn", "space_group": "Cmcm", "share_of_atoms": 0.222, "formation_energy_eV_per_atom": -0.919, "structure_is_from": "the Materials Project"}, {"formula": "Co", "share_of_atoms": 0.111}], "energy_above_that_mixture_meV_per_atom": 136}, "notes_on_the_results": {"notes": ["DFT reaches this structure both by itself and after a learned potential has taken the relaxation's first steps. No distortion of lower symmetry was looked for, except any that an order of spins or orbitals brings, so the crystal may be unstable against one.", "The formation energy is relative to double hcp La, ferromagnetic fcc Co (lower in r²SCAN than its usual form), α-Ga and grey Sn."]}, "run_times": {"relaxation_and_ground_state": ["The learned potential PET-OMat, first guess at the structure, which DFT may not use (9 atoms): 10 s on 4 vCPUs (AMD EPYC).", "r²SCAN single point, 9 runs: from 13 s (9 atoms, 200 k-points, light settings) to 54 s (9 atoms, 528 k-points, spin-polarised) on 4 vCPUs (AMD EPYC), summing to 4.7 min.", "r²SCAN single point, 5 runs (spin-polarised): from 22 s (18 atoms, 144 k-points, light settings) to 1.9 min (36 atoms, 132 k-points) on 16 vCPUs (AMD EPYC), summing to 4.5 min.", "r²SCAN relaxation (9 atoms, 200 k-points, spin-polarised, 6 steps): 19 s on 16 vCPUs (AMD EPYC).", "r²SCAN relaxation, 2 runs (9 atoms, 96 k-points, spin-polarised, 5 steps): 36 to 43 s each on 4 vCPUs (AMD EPYC).", "r²SCAN single point with band energies (9 atoms, 528 k-points, bands at 116 k-points, spin-polarised): 36 s on 16 vCPUs (AMD EPYC).", "r²SCAN single point with density of states (9 atoms, 112 k-points, 896-point k-mesh for the density of states, spin-polarised): 16 s on 16 vCPUs (AMD EPYC).", "r²SCAN+SOC single point with density of states (9 atoms, 112 k-points, 896-point k-mesh for the density of states): 47 s on 16 vCPUs (AMD EPYC).", "Together these used 2.1 vCPU-hours."]}}